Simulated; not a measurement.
{"formula": "Sr2YTaO6", "space_group": "Fm-3m", "property": "relaxed structure and formation energy", "method": {"name": "r²SCAN", "program": "dft", "known_error": "On oxides and halides in our tests, it missed measured formation enthalpies by 0.07 eV per atom and volumes by 1% on average. Its competing phases and elements may have used any of our builds. Put on one zero, their energies agreed within 0.13 meV per atom in nine of ten, but about one magnetic run in fifty ended in another state."}, "notes": ["A learned potential took the relaxation's first steps, and DFT finished it. No distortion of lower symmetry was looked for, except any that an order of spins or orbitals brings, so the crystal may be unstable against one.", "The values with spin–orbit coupling rest on a further run, with no atom moved. All the others leave it out.", "The hull is built from a list of measured and predicted phases of these elements, in the same method. Most of those were relaxed by a learned potential and then loosely by DFT, which in a few left the potential's cell as it was.", "In our tests the cohesive energies of 22 transition metals missed by 0.4 eV per atom on average, and a compound carries its elements' errors in proportion.", "The formation energy is relative to fcc Sr (ferromagnetic in r²SCAN, unlike the real metal; the moments lower that metal by about 8 meV per Sr atom), hcp Y (ferromagnetic in r²SCAN, unlike the real metal; the moments lower that metal by about 40 meV per Y atom), bcc Ta and O₂ molecules.", "In a wide-gap oxide of Ti, V, Nb, Ta, Mo or W, the gap in r²SCAN is typically 0 to 15% below the measured edge of absorption, by our tests."], "caution": "Some of these results are doubtful; see the notes after them.", "values": {"formation_energy_eV_per_atom": -3.403, "energy_above_hull_meV_per_atom": 67, "cohesive_energy_eV_per_atom": 6.67, "band_gap_eV": 4.06, "gap_is_direct": true, "least_direct_gap_eV": 4.06, "density_g_per_cm3": 6.19, "volume_Å3_per_atom": 14.52, "magnetic_order": "none", "formation_energy_with_spin_orbit_eV_per_atom": -3.402, "band_gap_with_spin_orbit_eV": 3.98, "least_direct_gap_with_spin_orbit_eV": 3.98, "dimensions_of_bonding": 3, "is_polar": false, "nearest_neighbours_Å": {"Ta–O": 1.98, "Y–O": 2.2, "Sr–O": 2.95}, "neighbours": {"Sr": "12 O at 2.95 Å [SrO₁₂ cuboctahedron]", "Y": "6 O at 2.20 Å [YO₆ octahedron]", "Ta": "6 O at 1.98 Å [TaO₆ octahedron]", "O": "1 Ta at 1.98 Å, 1 Y at 2.20 Å and 4 Sr at 2.95 Å"}, "shortest_distances_of_other_pairs_Å": {"Sr–Y": 3.61, "Sr–Ta": 3.61}, "lowest_mixture_of_other_formulas": [{"formula": "Sr4Ta2O9", "space_group": "P2_1/c", "share_of_atoms": 0.75, "formation_energy_eV_per_atom": -3.276, "structure_is_from": "Alexandria"}, {"formula": "Y2O3", "space_group": "Ia-3", "share_of_atoms": 0.25, "formation_energy_eV_per_atom": -3.871, "structure_is_from": "the Materials Project"}], "energy_above_that_mixture_meV_per_atom": 22}, "measured": ["Measured on Sr2YTaO6 (P21/c): band gap 4.7 eV (powder, diffuse reflectance).", "Measured on Sr2YTaO6 (P21/c): optical gap 4.7 eV (at room temperature, from the onset of optical absorption).", "Measured on Sr2YTaO6 (P21/c): volume 14.04 Å³/atom (293 K, diffraction)."], "structure": {"cell": {"a": 8.344}, "sites": [["Sr", "8c", 0.25, 0.25, 0.25], ["Y", "4a", 0, 0, 0], ["Ta", "4b", 0.5, 0.5, 0.5], ["O", "24e", 0.2631, 0, 0]], "relaxed_in": "r²SCAN", "before_relaxation": {"source": "a guess, made by putting other elements into another crystal's structure, and relaxing or resizing it with learned potentials", "space_group": "Fm-3m", "cell": {"a": 8.338}, "sites": [["Sr", "8c", 0.25, 0.25, 0.25], ["Y", "4a", 0, 0, 0], ["Ta", "4b", 0.5, 0.5, 0.5], ["O", "24e", 0.263, 0, 0]]}}, "notes_on_the_results": {"notes": ["Through its 12 O, Sr shares faces with 6 Sr, 4 Y and 4 Ta, and corners with 12 Sr. Through its 6 O, Y shares faces with 8 Sr, and corners with 6 Ta. Through its 6 O, Ta shares faces with 8 Sr, and corners with 6 Y.", "The crystal lies 67 meV per atom above another structure of this formula, a measured one (COD 2100266) in space group P2_1/c. That structure has a formation energy of −3.470 eV per atom and 14.1 Å³ per atom, and is listed with 20 atoms in its primitive cell. On its own mesh of k-points, that structure's gap is 4.4 eV in r²SCAN.", "The relaxed crystal is itself among the listed phases, one built by analogy with a form of Sr₂LuTaO₆.", "No moments survive from a start with parallel spins.", "The band gap is direct, at Γ."]}, "run_times": {"relaxation_and_ground_state": ["The learned potential PET-MAD, first guess at the structure, which DFT may not use (10 atoms): 14 s on 4 vCPUs (AMD EPYC).", "r²SCAN single point, 3 runs (10 atoms): from 5 s (4×4×4 k-mesh) to 10 s (4×4×4 k-mesh, spin-polarised) on 4 vCPUs, summing to 22 s.", "r²SCAN relaxation (10 atoms, 4×4×4 k-mesh, 5 steps): 8 s on 4 vCPUs (AMD EPYC).", "r²SCAN single point with band energies, 2 runs (10 atoms, 4×4×4 k-mesh): 5 s (bands at 2 k-points) and 7 s (bands at 32 k-points) on 4 vCPUs (AMD EPYC).", "r²SCAN+SOC single point with band energies (10 atoms, 4×4×4 k-mesh, bands at 6 k-points): 9 s on 4 vCPUs (AMD EPYC).", "Together these used 4.3 vCPU-minutes."]}}